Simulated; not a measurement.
{"formula": "Mg3CdTe4", "space_group": "P-4m2", "property": "Raman spectrum", "method": {"name": "harmonic modes at Γ, from force constants by displacements in r²SCAN+rVV10, and Born charges and Raman tensors by perturbation theory in r²SCAN, with Placzek's formula for a powder's areas at 532 nm and 300 K, off resonance", "program": "The DFT code, with our own scripts for the modes, their symmetries and their areas", "known_error": "In our tests on 40 insulators, half of 110 measured Raman lines were met within 1.4%, and nine in ten within 7%; the line of largest area was the one that is measured strongest in 8 of 10 crystals (whose spectra we took from memory), and no efficiency was set against a measured one."}, "notes": ["Strongest means of largest area. Widths aren't calculated, and a narrow line may stand taller.", "Only a few kinds of bond are examined in naming a mode's motion, so it may also stretch others.", "Polar modes are given at their transverse frequencies, with only the Raman area that is scattered within about 15 cm⁻¹ of those. Their longitudinal and oblique waves scatter at other frequencies, and are left out of the lines, the total and the shares.", "The values leave out spin–orbit coupling.", "The remaining notes are on the crystal's structure and ground state.", "The gap in r²SCAN+rVV10 is typically 20 to 30% too narrow, by our tests.", "With spin–orbit coupling a gap in r²SCAN+rVV10 is usually too narrow, so it needn't be nearer the real one than the gap without."], "caution": "Some of these results are doubtful; see the notes after them.", "structure": {"cell": {"a": 4.571, "c": 12.894}, "sites": [["Mg", "1a", 0, 0, 0], ["Mg", "2f", 0.5, 0.5, 0.2484], ["Cd", "1d", 0, 0, 0.5], ["Te", "2g", 0, 0.5, 0.1243], ["Te", "2g", 0, 0.5, 0.6285]], "relaxed_in": "r²SCAN+rVV10", "starting_structure": "a calculated one, made by putting other elements into a structure from the Materials Project or the Crystallography Open Database and relaxing it with the learned potential PET-OMat"}, "values": {"lines_allowed_by_symmetry": 14, "strongest_line_cm-1": 53, "strongest_line_percent_of_area": 34, "strongest_line_efficiency_1e-9_per_cm_per_sr": 46, "total_efficiency_1e-9_per_cm_per_sr": 140, "lines": [{"frequency_cm-1": 36, "symmetry": "E", "area_percent_of_strongest": null, "kinetic_energy_and_motion": "Te 57%, Cd 37%"}, {"frequency_cm-1": 45, "symmetry": "E", "area_percent_of_strongest": null, "kinetic_energy_and_motion": "Te 84%, Mg 16%"}, {"frequency_cm-1": 53, "symmetry": "E", "area_percent_of_strongest": 100, "kinetic_energy_and_motion": "Te 81%, Mg 17%"}, {"frequency_cm-1": 77, "symmetry": "B2", "area_percent_of_strongest": "<1", "kinetic_energy_and_motion": "Te 72%, Cd 24%"}, {"frequency_cm-1": 88, "symmetry": "A1", "area_percent_of_strongest": 90, "kinetic_energy_and_motion": "Te 91%"}, {"frequency_cm-1": 125, "symmetry": "A1", "area_percent_of_strongest": 61, "kinetic_energy_and_motion": "Te 100%"}, {"frequency_cm-1": 142, "symmetry": "E", "area_percent_of_strongest": 2, "kinetic_energy_and_motion": "Te 55%, Cd 44%; stretches Cd–Te"}, {"frequency_cm-1": 150, "symmetry": "B2", "area_percent_of_strongest": 1, "kinetic_energy_and_motion": "Cd 59%, Te 39%; stretches Cd–Te"}, {"frequency_cm-1": 233, "symmetry": "E", "area_percent_of_strongest": "<1", "kinetic_energy_and_motion": "Mg 83%, Te 17%; stretches Mg–Te"}, {"frequency_cm-1": 238, "symmetry": "E", "area_percent_of_strongest": 30, "kinetic_energy_and_motion": "Mg 84%, Te 16%; stretches Mg–Te"}, {"frequency_cm-1": 245, "symmetry": "E", "area_percent_of_strongest": 5, "kinetic_energy_and_motion": "Mg 84%, Te 16%; stretches Mg–Te"}, {"frequency_cm-1": 251, "symmetry": "B2", "area_percent_of_strongest": 1, "kinetic_energy_and_motion": "Mg 87%; stretches Mg–Te"}, {"frequency_cm-1": 285, "symmetry": "B2", "area_percent_of_strongest": "<1", "kinetic_energy_and_motion": "Mg 97%; stretches Mg–Te"}, {"frequency_cm-1": 286, "symmetry": "A1", "area_percent_of_strongest": 3, "kinetic_energy_and_motion": "Mg 91%; stretches Mg–Te"}], "optical_modes_by_where_symmetry_allows_them": {"Raman": "3A1", "Raman and infrared": "4B2 + 7E"}, "mean_electronic_permittivity": 5.47}, "ground_state": {"method": "r²SCAN+rVV10", "program": "dft", "energy_above_hull_meV_per_atom": 2, "magnetic_order": "none"}, "notes_on_the_results": {"notes": ["Its lines under 50 cm⁻¹ aren't counted among the strongest, in the shares or in the efficiencies. They lie close to the laser's own line, and their areas go nearly as the inverse square of an unsure frequency. As calculated, and in percent of the strongest line above 50 cm⁻¹, those areas are 443 at 36 and 154 at 45 cm⁻¹.", "The line at 88 cm⁻¹ is 90% as strong as the strongest, so a small error could make them change places.", "With a least direct gap of only 2.46 eV in r²SCAN+rVV10, the Raman strengths are rough, and in our test a gap of 1.2 eV gave ZnO the wrong strongest line. They grow fast as a gap narrows, so any error in the gap shows in them, and a laser of 2.33 eV that is near the real gap, or above it, gives other strengths, by resonance.", "A separate calculation of its harmonic spectrum, by frozen waves, found no imaginary mode at its own wavevectors."]}, "run_times": {"this_property": ["r²SCAN+rVV10 finite-difference Γ-point phonons with their ground state (8 atoms, 72 k-points): 2.6 min on 4 vCPUs (Intel Xeon 6975P-C).", "r²SCAN DFPT permittivity and Born charges with their ground state (8 atoms, 72 k-points, further k-points of its own for the field's response): 69 s on 4 vCPUs (AMD EPYC 9R45).", "r²SCAN DFPT Raman tensors and χ⁽²⁾ with their ground state (8 atoms, 50 k-points, 324-point k-mesh for the density and further k-points of its own for the field's response): 92 s on 16 vCPUs (AMD EPYC).", "Together these used 40 vCPU-minutes."]}}